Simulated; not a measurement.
{"material": "amorphous SiO₂/largely crystalline HfO₂ with an oxide layer of 75% Pr and 25% Sc", "family": "dipole layers between amorphous silica and largely crystalline hafnia", "design": {"dopant": "Pr", "codopant": "Sc", "share": 25}, "added_cations_1e14_per_cm2": {"Pr": 5.44, "Sc": 1.81}, "method": "Learned potentials made this structure. NEP89 quenched the two films, and PET-MAD relaxed them, and then, with every mass set to 25 u, melted the middle of the stack at 5000 K, held it at 3200 K for 4.5 ps, cooled it to 1400 K in 9 ps and then to 100 K, and relaxed it. r²SCAN in our DFT code at 500 eV (PAW, Γ point, dipole correction) then relaxed it for up to 12 steps, towards 0.12 eV/Å. Atoms tagged 0 stayed where the potentials put them, and those tagged 2 moved as one body. The undoped stacks' and crystalline oxides' values were calculated beforehand in our DFT code, with the same PAW files. A threshold shift is the vacuum step of a blank, which is the same stack with a layer of HfO₂, less this stack's. The learned potential is poor for open 4f shells, so it melted La in place of Pr, and only the DFT relaxation tells the two apart. There Pr is trivalent, with its 4f electrons held in the core, so their levels are left out of the gap.", "check_against_measurements": "This method missed its check: for six elements, differences between mean shifts were 0.32 V off, where 0.25 was allowed and predicting no change gives 0.44. That supports a large change's direction, and not its size. The other quantities are unchecked. No measured shift was compared for Pr. Measured with Sc alone, in other stacks: −0.05 V for a whole film of its oxide, with fixed charge taken out (Adachi et al., ECS Transactions 11(4), 157, 2007).", "limits": "There is no silicon channel, gate metal or fixed charge, and the layer was put at the interface by hand. The potentials have no explicit long-range electrostatics. PET-MAD's energies favour large dipoles more than r²SCAN's do, so it probably exaggerates differences between layers. The slab's free faces can set its gap. The melt's height is fixed by an assumed volume for each oxide, which the added thickness mostly repeats.", "note": "This is one small glass. Its step scatters from glass to glass by 0.6 to 1.2 V, depending on the layer, so only the mean of many is a prediction. A state's shares are as our DFT code divides it among the atoms, and another division would give other shares.", "caution": "Some of these results are doubtful; see the notes after them.", "zero_of_the_shifts": "The blank only adds HfO₂ to HfO₂, which should shift nothing, yet its vacuum step lies 0.26 ± 0.05 V from that of the stack with no layer, for an unknown cause. So the zero of these shifts is unsure by about that much, and those from the blank were mostly more negative than the measured ones.", "threshold_shift_of_all_cells_V": {"mean": -0.651, "standard_error": 0.072, "cells": 128, "mean_from_the_stack_with_no_layer": -0.387}, "r2SCAN": {"vacuum_step_hafnia_less_silica_eV": -0.456, "slab_gap_eV": 4.099, "highest_filled_state_shares": {"O": 0.93, "Si": 0.0, "Hf": 0.01, "Sc": 0.02, "Pr": 0.04}, "lowest_empty_state_shares": {"O": 0.6, "Si": 0.31, "Hf": 0.03, "Sc": 0.03, "Pr": 0.03}, "threshold_shift_V": -1.163, "largest_force_left_eV_per_angstrom": 0.386, "dopants": {"Pr": {"effective_coordination_number": 5.05, "oxygen_bond_angstrom": 2.385, "share_of_its_oxygens_on_Si": 0.37, "share_of_its_oxygens_on_Hf": 0.42}, "Sc": {"effective_coordination_number": 4.8, "oxygen_bond_angstrom": 2.061, "share_of_its_oxygens_on_Si": 0.2, "share_of_its_oxygens_on_Hf": 0.6}}, "Si_O_Si_bridges": 44, "oxygens_on_one_Si": 8, "O_O_bonds": 0}, "structure_from_the_learned_potentials": {"cell_angstrom": [10.5, 10.5, 29.0], "elements": "O O O O O O Si Si O Si Si O Si Si O O O Si O O O O O Si O Si O O O O O O Si O O Si Si Si O Si O O O O Si O O O Si O O Si Si Si O Si O O O Si O Si O O O Si O O O Si O O O Hf O Hf O O Hf O O O O O Hf Hf O O O O O O Hf O Hf O O O O Hf O O O O O O Hf Hf Hf Hf O O Hf O O O Hf Hf O O O Hf O O O Hf Hf Hf O Hf O O O Hf Hf O O Hf O O O O O Hf Sc Sc O O O O O Pr O O O Pr Pr Pr O Pr O Pr O O", "tags": "01001011010111000000111110000110010111011001010100001110001000111111111121122112221212221211211211112221111212112222212221212222212112111211211111111111111111111111", "positions_angstrom": [[6.141, 8.973, 7.345], [10.461, 3.764, 12.206], [9.391, 1.949, 9.104], [10.166, 5.298, 6.298], [0.919, 7.751, 9.887], [6.963, 2.756, 8.457], [8.351, 3.204, 9.248], [10.303, 10.458, 12.289], [1.742, 6.793, 5.526], [4.316, 8.634, 10.484], [8.683, 5.002, 6.905], [9.122, 0.402, 11.217], [8.837, 3.859, 12.297], [3.198, 9.011, 13.075], [5.403, 3.307, 6.499], [3.148, 7.397, 7.703], [1.824, 9.548, 8.028], [3.17, 6.574, 6.299], [3.683, 3.306, 8.477], [4.172, 9.455, 9.094], [5.595, 9.235, 11.289], [8.587, 2.937, 18.367], [8.945, 7.248, 10.777], [3.285, 3.463, 10.096], [4.483, 7.06, 10.18], [0.199, 6.823, 6.049], [8.494, 9.266, 6.621], [4.538, 7.1, 5.57], [6.724, 8.22, 5.049], [1.196, 0.713, 11.859], [2.398, 4.767, 12.922], [7.877, 6.436, 6.683], [0.592, 8.653, 8.615], [1.874, 4.234, 10.375], [10.077, 9.801, 9.098], [9.049, 0.418, 9.589], [0.001, 7.538, 11.19], [6.049, 8.872, 12.817], [7.638, 0.006, 8.859], [7.767, 6.563, 11.636], [4.652, 8.346, 13.581], [3.407, 5.007, 6.55], [8.854, 4.558, 8.478], [0.605, 6.225, 11.861], [5.357, 8.448, 5.988], [8.376, 5.398, 12.574], [4.016, 9.436, 6.33], [3.561, 0.13, 12.985], [8.147, 7.855, 5.839], [7.968, 3.675, 6.219], [6.979, 1.038, 6.511], [7.304, 10.127, 7.332], [2.567, 1.344, 12.449], [5.274, 5.703, 9.95], [7.45, 4.041, 16.066], [4.506, 4.257, 7.466], [0.11, 7.644, 7.451], [5.345, 5.358, 8.379], [10.474, 9.652, 16.458], [3.329, 9.028, 7.778], [9.567, 7.525, 5.071], [6.842, 2.643, 6.847], [8.166, 3.426, 10.857], [8.285, 3.092, 13.599], [3.037, 8.658, 11.486], [7.523, 2.744, 15.068], [3.305, 2.175, 11.146], [2.029, 8.625, 14.041], [6.717, 5.873, 10.623], [1.246, 4.743, 11.833], [10.458, 8.837, 12.135], [9.975, 0.267, 13.815], [10.362, 3.599, 23.949], [3.357, 9.321, 18.488], [10.263, 5.312, 20.248], [10.361, 10.29, 22.423], [5.111, 9.171, 22.136], [6.882, 5.288, 20.173], [5.098, 6.707, 19.804], [5.11, 6.449, 21.937], [5.112, 3.92, 22.127], [6.859, 3.6, 23.946], [5.26, 2.878, 18.167], [8.611, 9.175, 22.131], [5.135, 1.499, 19.786], [6.861, 5.038, 22.417], [10.363, 6.406, 23.889], [10.359, 1.156, 23.9], [6.849, 2.617, 20.071], [1.61, 9.17, 22.132], [1.608, 0.228, 18.285], [5.116, 8.114, 18.266], [1.61, 7.697, 23.52], [3.402, 0.057, 20.276], [3.528, 4.088, 18.358], [8.612, 3.925, 22.135], [6.67, 9.442, 16.51], [2.722, 3.302, 16.785], [10.376, 7.834, 20.022], [6.887, 9.331, 18.556], [5.119, 1.199, 21.939], [8.611, 6.452, 21.934], [3.358, 8.846, 23.951], [6.868, 7.837, 20.041], [5.171, 5.445, 18.123], [5.082, 0.188, 18.261], [6.896, 4.027, 18.508], [1.611, 2.451, 23.525], [8.619, 6.773, 19.802], [5.11, 7.699, 23.523], [1.616, 5.17, 18.396], [8.65, 5.491, 18.137], [10.363, 5.036, 22.417], [3.362, 6.403, 23.893], [1.615, 6.447, 21.935], [10.359, 8.847, 23.948], [3.361, 10.284, 22.422], [10.327, 9.357, 18.559], [6.86, 6.406, 23.892], [6.861, 8.848, 23.949], [8.612, 1.204, 21.94], [1.68, 1.336, 19.902], [1.613, 3.918, 22.131], [1.553, 8.146, 18.195], [3.362, 3.597, 23.948], [3.362, 5.036, 22.418], [8.61, 7.702, 23.519], [5.112, 2.452, 23.522], [3.364, 1.155, 23.892], [8.617, 1.499, 19.82], [1.607, 1.197, 21.942], [7.519, 6.929, 15.533], [10.365, 0.084, 20.296], [6.861, 10.29, 22.424], [10.281, 4.17, 18.459], [0.132, 2.577, 19.648], [8.62, 8.176, 18.215], [8.611, 2.452, 23.526], [3.267, 2.59, 19.726], [8.618, 0.169, 18.363], [6.865, 1.157, 23.9], [3.449, 5.309, 20.235], [3.392, 9.426, 16.449], [1.627, 6.683, 19.788], [1.572, 8.195, 15.977], [8.872, 5.641, 16.043], [7.079, 7.613, 12.647], [4.519, 4.429, 10.691], [10.364, 3.913, 16.425], [4.456, 5.123, 14.823], [3.329, 7.821, 19.975], [5.126, 6.977, 15.993], [6.69, 9.93, 13.795], [0.013, 6.765, 15.606], [2.523, 2.271, 13.755], [5.113, 0.379, 15.723], [8.524, 8.968, 15.185], [1.869, 4.95, 15.348], [6.835, 0.102, 20.247], [4.564, 3.717, 13.333], [5.996, 2.322, 14.667], [0.116, 1.425, 15.755], [2.853, 6.704, 16.256], [8.369, 1.518, 15.696]]}, "structure_after_r2SCAN": {"cell_angstrom": [10.5, 10.5, 29.0], "elements": "O O O O O O Si Si O Si Si O Si Si O O O Si O O O O O Si O Si O O O O O O Si O O Si Si Si O Si O O O O Si O O O Si O O Si Si Si O Si O O O Si O Si O O O Si O O O Si O O O Hf O Hf O O Hf O O O O O Hf Hf O O O O O O Hf O Hf O O O O Hf O O O O O O Hf Hf Hf Hf O O Hf O O O Hf Hf O O O Hf O O O Hf Hf Hf O Hf O O O Hf Hf O O Hf O O O O O Hf Sc Sc O O O O O Pr O O O Pr Pr Pr O Pr O Pr O O", "tags": "01001011010111000000111110000110010111011001010100001110001000111111111121122112221212221211211211112221111212112222212221212222212112111211211111111111111111111111", "positions_angstrom": [[6.141, 8.973, 7.345], [10.561, 3.819, 11.779], [9.391, 1.949, 9.104], [10.166, 5.298, 6.298], [0.997, 7.8, 9.903], [6.963, 2.756, 8.457], [8.347, 3.197, 9.244], [10.32, 10.462, 12.162], [1.742, 6.793, 5.526], [4.528, 8.681, 10.451], [8.683, 5.002, 6.905], [9.083, 0.39, 11.178], [8.99, 3.867, 12.16], [3.483, 9.365, 12.986], [5.403, 3.307, 6.499], [3.148, 7.397, 7.703], [1.824, 9.548, 8.028], [3.17, 6.574, 6.299], [3.683, 3.306, 8.477], [4.172, 9.455, 9.094], [5.844, 9.372, 11.117], [9.173, 3.072, 18.004], [9.027, 7.216, 10.687], [3.293, 3.605, 10.061], [4.706, 7.107, 10.188], [0.199, 6.823, 6.049], [8.494, 9.266, 6.621], [4.538, 7.1, 5.57], [6.724, 8.22, 5.049], [1.212, 0.597, 11.594], [2.425, 4.703, 12.812], [7.877, 6.436, 6.683], [0.592, 8.653, 8.615], [1.994, 4.573, 10.202], [10.077, 9.801, 9.098], [9.047, 0.421, 9.566], [0.042, 7.562, 11.175], [6.385, 9.008, 12.615], [7.638, 0.006, 8.859], [7.843, 6.505, 11.528], [4.984, 8.878, 13.56], [3.407, 5.007, 6.55], [8.854, 4.558, 8.478], [0.691, 6.325, 11.942], [5.357, 8.448, 5.988], [8.5, 5.381, 12.48], [4.016, 9.436, 6.33], [3.677, 0.491, 12.772], [8.147, 7.855, 5.839], [7.968, 3.675, 6.219], [6.979, 1.038, 6.511], [7.304, 10.127, 7.332], [2.394, 1.441, 12.324], [5.378, 5.689, 9.954], [7.804, 4.14, 15.893], [4.506, 4.257, 7.466], [0.11, 7.644, 7.451], [5.345, 5.358, 8.379], [11.02, 9.838, 16.178], [3.329, 9.028, 7.778], [9.567, 7.525, 5.071], [6.842, 2.643, 6.847], [8.141, 3.364, 10.853], [8.79, 3.131, 13.582], [3.313, 8.751, 11.496], [7.79, 2.85, 14.9], [3.112, 2.375, 11.119], [2.251, 8.984, 13.861], [6.884, 5.757, 10.473], [1.324, 4.855, 11.686], [10.397, 8.822, 12.165], [10.074, 0.343, 13.668], [10.954, 3.766, 23.56], [3.967, 9.481, 18.166], [10.865, 5.457, 19.858], [10.952, 10.456, 22.034], [5.702, 9.338, 21.747], [7.451, 5.449, 19.796], [5.672, 6.843, 19.426], [5.702, 6.616, 21.548], [5.703, 4.087, 21.738], [7.45, 3.767, 23.557], [5.83, 3.025, 17.78], [9.202, 9.342, 21.742], [5.712, 1.656, 19.38], [7.452, 5.205, 22.028], [10.954, 6.572, 23.5], [10.95, 1.323, 23.511], [7.416, 2.765, 19.686], [2.201, 9.337, 21.743], [2.195, 0.35, 17.954], [5.674, 8.254, 17.938], [2.201, 7.864, 23.131], [4.02, 0.244, 19.897], [4.145, 4.264, 17.828], [9.203, 4.092, 21.745], [7.268, 9.329, 16.182], [3.589, 3.716, 16.051], [10.959, 7.965, 19.68], [7.473, 9.442, 18.207], [5.71, 1.366, 21.55], [9.202, 6.619, 21.545], [3.949, 9.012, 23.562], [7.456, 7.985, 19.682], [5.757, 5.608, 17.699], [5.728, 0.328, 17.874], [7.464, 4.162, 18.124], [2.202, 2.618, 23.136], [9.196, 6.921, 19.424], [5.701, 7.866, 23.134], [2.187, 5.273, 17.943], [9.202, 5.623, 17.776], [10.954, 5.203, 22.028], [3.953, 6.57, 23.503], [2.206, 6.614, 21.545], [10.95, 9.014, 23.558], [3.952, 10.451, 22.033], [10.903, 9.511, 18.253], [7.451, 6.573, 23.502], [7.452, 9.015, 23.56], [9.203, 1.371, 21.55], [2.262, 1.493, 19.524], [2.204, 4.084, 21.741], [2.137, 8.307, 17.899], [3.953, 3.764, 23.558], [3.953, 5.202, 22.028], [9.201, 7.869, 23.13], [5.704, 2.619, 23.132], [3.955, 1.322, 23.503], [9.179, 1.638, 19.445], [2.198, 1.364, 21.553], [8.018, 6.904, 15.102], [10.938, 0.25, 19.933], [7.452, 10.457, 22.035], [10.833, 4.318, 18.114], [0.721, 2.72, 19.25], [9.22, 8.303, 17.853], [9.202, 2.618, 23.137], [3.797, 2.739, 19.165], [9.192, 0.302, 18.008], [7.456, 1.324, 23.51], [4.032, 5.452, 19.802], [3.965, 9.623, 16.148], [2.226, 6.816, 19.396], [2.171, 8.499, 15.78], [9.326, 5.68, 15.679], [7.038, 7.521, 12.468], [4.592, 4.443, 10.699], [10.866, 4.047, 16.071], [4.95, 5.579, 14.119], [3.901, 7.969, 19.645], [5.687, 7.134, 15.612], [7.301, 9.961, 13.469], [0.415, 6.966, 15.385], [1.968, 2.178, 13.669], [5.873, 0.368, 15.376], [9.189, 8.894, 14.955], [2.185, 5.329, 15.101], [7.417, 0.262, 19.877], [4.548, 3.697, 13.38], [6.3, 2.501, 14.347], [0.32, 1.635, 15.401], [3.391, 6.959, 15.962], [8.403, 1.544, 15.587]]}, "notes_on_the_results": {"known_limit": "Where our DFT code holds a lanthanide's 4f shell in the core, it uses pslibrary's PAW files with an added f projector. That projector was set by agreement with VASP, so a repeat in VASP isn't wholly independent. "}, "run_times": ["melt and quench of 2 cells with the learned potential PET-MAD, 64 runs (164 atoms): 2,229 to 6,141 s each on 4 vCPUs (AMD EPYC, Intel Xeon).", "r²SCAN relaxation in our DFT code, 128 runs (164 atoms): 141 to 1,591 s each on 16 vCPUs (AMD EPYC, Intel Xeon).", "HSE06 single point in our DFT code, 4 runs (164 atoms): 401 to 1,098 s each on 16 vCPUs (AMD EPYC, Intel Xeon)."]}